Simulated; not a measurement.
{"film": "amorphous In–Zn oxide (In:Zn = 1:3)", "defect": "an added water molecule", "series": "Water molecules in amorphous In–Zn oxide (In:Zn = 1:3), from site to site", "method": "Plane-wave PAW DFT in our DFT code, at the one k-point (¼, ¼, ¼) and at the film's own fixed lattice. r²SCAN found the structures, with the middle of a smooth cutoff at 330 eV in the searches and then at 540 eV. HSE06, DD-PBE0 and HISS are single points at those structures, at 510 eV. DD-PBE0 has 1/ε∞ = 0.252 of exact exchange, by the film's calculated ε∞, and HISS is a double range-separated hybrid. An even number of electrons was relaxed without spin, and then tested for a lower magnetic state in r²SCAN, but not in the hybrids. \"HSE06, relaxed\" is no single point, but has each structure converged again in HSE06. At each charge DFT relaxed starting structures about the site. Where a first round of those gave a form of the wanted sort, with an even number of electrons, a learned potential proposed more. The lowest form of that sort was taken, which needn't be the lowest in the cell. Where hops were searched, it then settled, step by step, into any lower minimum that it reaches with its charge kept, either over less than 0.2 eV or, if that minimum is no hop away, by a way no higher than its lowest hop. The film wasn't annealed about it. Only the neutral molecule was searched, whole or split into two hydroxyls. For those, each H in turn was also tried on every O within 6 Å of the chosen one, so they needn't be neighbours. The first starts lay within about 3.5 Å of the chosen O, and were followed wherever they relaxed to. No dispersion correction was added, which would lower a molecule's energy in the film. Its turning and rattling are treated as harmonic vibrations, which is crude in a wide void. A formation energy counts from the free molecule at rest. The edges are from a 2×2×2 mesh through Γ. Electrons that spread over more than a quarter of the atoms are the band's, and give no value. Atoms' charges and spins, lengths and harmonic wavenumbers are r²SCAN's, the last with all but the defect's own atoms held. A free energy adds the ideal gases, those atoms' modes and an O₂'s spin states, less the chosen O's three modes for each O of the film that those atoms include or replace, and no other change in the film's vibrations or edges. To see whether the glass itself had relaxed, each of r²SCAN's forms was undone and relaxed, which can miss a gain. A form one hop away wasn't, and may include one. It's the end of a hop that was recorded, and others may end lower. In, Ga and Zn count as bonded to O, F or N within 2.65, 2.35 and 2.5 Å, and to Cl within 0.35 more. Two anions are bonded within 2.1 Å, or 2.3 with Cl. A metal's count of O leaves out an added O₂. Its bond to O is broken or made if it passes that length by 0.15 Å on both sides. Coordinates are in Å from the middle of the defect's anions, or from the O that has most of a lone hole, as are a form's distances to the chosen site and to other forms. The film's change leaves out any atom that is added or taken out, with its bonds.", "film's_making": "The film is modelled by 7 cubic, periodic and stoichiometric cells of 153 atoms, with no surface and no hydrogen of their own. A learned potential cooled each from a melt, at 30 K/ps from 1,900 to 700 K, at no pressure. Most compositions were cooled more slowly, but those like this one then tend to crystallise. 3 more of this film's cells were dropped for beginning to crystallise. r²SCAN relaxed the cells to zero pressure, though a cube keeps a shear stress of about 1 GPa, and aged them: it put a vacancy (neutral, and +2) or a proton at each O, or a hydride beside each metal atom, relaxed, undid that and relaxed again, and kept any form that was over 0.04 eV lower with no O–O or metal–metal bond. A wider search can still find lower ones. A sputtered or ALD film isn't made so, and its structure may differ.", "known_errors": "At 30 sites of ten such defects in three compositions, r²SCAN's search was repeated with up to twice the starts and other random shakes. Of their 55 forms, 51 kept their energy within 0.05 eV. The other four differed by 0.3 to 0.5 eV (20 to 35% of r²SCAN's mean gap), two each way, so a search can miss a lower form. In cells four times as large, relaxed again in r²SCAN at the lower cutoff and with no new search, 55 formation energies moved by 0.13 eV, and 39 levels by 0.12 (root mean squares; both about 9% of that gap). Those of charged added O, of two holes and of two trapped electrons moved by up to 0.5. At the same structures, 16 r²SCAN levels differed in VASP by 0.04 eV, and 47 formation energies by 0.08 (root mean squares; 3 and 6% of that gap).", "lab_check": "No energy or level of this defect in an amorphous film was compared with a measurement, so those and their trends with composition are unchecked. In crystals, the enthalpies of making Zn(OH)₂, GaOOH and In(OH)₃ from their metals' oxides and water vapour were compared with measured ones, at 298 K and with r²SCAN's harmonic modes. HSE06's were 20% off (0.14 eV for each H₂O; a root mean square), within our bar of 0.2 eV, DD-PBE0's 19%, HISS's 18% and r²SCAN's 6%. HSE06's changes between metals were off by 97% of the measured changes (0.2 eV), which misses our bar of 50%, mostly as it binds GaOOH's water too weakly. The other hybrids' were about as far off, and r²SCAN's by 25%.", "cell": {"atoms": "In18 Zn54 O81", "side_Å": 12.35, "film's_density_g/cm³": 6.03}, "site": "cell 1, site 149, an O that was chosen beside its cell's widest void", "cell's_gap_eV": {"r²SCAN": 0.95, "HSE06": 2.07, "DD-PBE0": 2.78, "HISS": 2.97, "HSE06, relaxed": 2.12}, "charges": [{"charge": "0", "starting_structures": "164", "it_is": "two hydroxyls", "its_anions": [{"atom": "O", "its_metals_(and_how_many_O_each_has)": "Zn at 1.96 Å (4 O), Zn at 2.08 Å (4 O), Zn at 2.48 Å (6 O)", "Bader_charge_e": -1.25}, {"atom": "O", "its_metals_(and_how_many_O_each_has)": "Zn at 2.07 Å (5 O), In at 2.16 Å (5 O), Zn at 2.37 Å (6 O)", "Bader_charge_e": -1.29}], "hydrogen": [{"nearest_O_Å": 0.963, "next_O_Å": 2.35, "between_those_O_Å": 2.65, "nearest_O's_metals": "Zn at 1.96 Å (4 O), Zn at 2.08 Å (4 O), Zn at 2.48 Å (6 O)", "other_H_Å": 2.376, "Bader_charge_e": 0.56}, {"nearest_O_Å": 0.986, "next_O_Å": 1.79, "between_those_O_Å": 2.76, "nearest_O's_metals": "Zn at 2.07 Å (5 O), In at 2.16 Å (5 O), Zn at 2.37 Å (6 O)", "other_H_Å": 2.376, "Bader_charge_e": 0.61}], "from_the_chosen_site_Å": 3.56, "film's_change": {"furthest_move": "O by 1.32 Å", "move_over_0.5_Å": "3 O and 1 Zn", "bonds_broken": "1 In–O and 3 Zn–O", "bonds_made": "2 Zn–O"}, "atoms_within_3.5_Å_xyz": "H 0.69 0.34 -0.94; O 1.08 0.76 -0.16; O -1.08 -0.76 0.17; H -1.54 -0.41 -0.63; Zn 0.63 -0.68 1.80; Zn -0.39 1.86 0.79; Zn 0.00 -2.38 -0.52; O 0.04 1.13 2.55; O 1.79 -1.82 -1.56; O 1.19 -2.70 1.01; O -2.23 2.18 0.48; O 2.59 -0.58 1.83; Zn 2.22 2.28 -0.61; O -2.51 -0.15 -2.12; O -0.89 -1.45 2.84; In -2.49 -1.80 1.41; In 2.96 -1.70 0.14; O 0.33 0.90 -3.28; Zn 1.48 -0.66 -3.09", "its_own_atoms'_wavenumbers_cm⁻¹": [3774, 3310, 1023, 846, 752, 596, 481, 396, 335, 313, 259, 200], "formation_energy_eV": {"r²SCAN": -1.02, "HSE06": -0.76, "DD-PBE0": -0.79, "HISS": -1.09, "HSE06, relaxed": -0.76}, "to_add_for_a_free_energy_eV": {"against": "0.01 bar of H₂O", "100 °C": 0.84}, "lowest_form_of_the_other_sort": {"it_is": "a whole molecule", "its_anions": [{"atom": "O", "its_metals_(and_how_many_O_each_has)": "Zn at 2.00 Å (4 O)", "Bader_charge_e": -1.29}], "hydrogen": [{"nearest_O_Å": 0.998, "next_O_Å": 1.68, "between_those_O_Å": 2.66, "nearest_O's_metals": "Zn at 2.00 Å (4 O)", "other_H_Å": 1.674, "Bader_charge_e": 0.62}, {"nearest_O_Å": 1.027, "next_O_Å": 1.48, "between_those_O_Å": 2.5, "nearest_O's_metals": "Zn at 2.00 Å (4 O)", "other_H_Å": 1.674, "Bader_charge_e": 0.63}], "from_the_chosen_site_Å": 2.71, "film's_change": {"furthest_move": "O by 0.67 Å", "move_over_0.5_Å": "1 O and 1 Zn", "bonds_broken": "1 Zn–O"}, "its_own_atoms'_wavenumbers_cm⁻¹": [3040, 2495, 1558, 1189, 1032, 832, 397, 274, 222], "formation_energy_eV": {"r²SCAN": -0.48, "HSE06": -0.18, "DD-PBE0": -0.21, "HISS": -0.43, "HSE06, relaxed": -0.18}, "to_add_for_a_free_energy_eV": {"against": "0.01 bar of H₂O", "100 °C": 0.84}}}], "two_hydroxyls_over_the_whole_molecule_eV": {"r²SCAN": -0.54, "HSE06": -0.58, "DD-PBE0": -0.58, "HISS": -0.66, "HSE06, relaxed": -0.58}, "note_on_the_runs": "A run of rough relaxations has up to four, with the time of all and the steps of the longest.", "run_times": ["rough r²SCAN relaxations of a search, in our DFT code, 45 runs (153 to 156 atoms): 216 to 2,221 s each on 4 vCPUs (AMD EPYC, Intel Xeon).", "relaxations with a learned potential, and not DFT (156 atoms): 7 s on one shared H100.", "r²SCAN relaxation and single point, in our DFT code, 4 runs (153 to 156 atoms): 171 to 289 s each on 8 vCPUs (AMD EPYC, Intel Xeon).", "single points in HSE06, DD-PBE0, HISS, with the search for lower states, in our DFT code, 2 runs (156 atoms): 43 to 45 s each on one H100.", "HSE06 relaxation and single point, in our DFT code, 2 runs (156 atoms): 35 to 36 s each on one H100.", "r²SCAN force constants by finite differences, in our DFT code, 3 runs (153 to 156 atoms): 186 to 684 s each on 8 vCPUs (AMD EPYC, Intel Xeon).", "the molecule H₂O in each method, with its modes, in our DFT code (3 atoms): 567 s on 8 vCPUs (Intel Xeon).", "rough r²SCAN relaxations of a search, in our DFT code (153 atoms): 41 s on 8 vCPUs (AMD EPYC).", "r²SCAN relaxation and single point, in our DFT code (153 atoms): 15 s on one H200.", "single points in HSE06, DD-PBE0, HISS, with the search for lower states, in our DFT code (153 atoms): 46 s on one H200.", "HSE06 relaxation and single point, in our DFT code (153 atoms): 18 s on one H200.", "single points in r²SCAN, HSE06, DD-PBE0, HISS, with the search for lower states, in our DFT code (153 atoms): 107 s on one H200.", "single points in HSE06, with the search for lower states, in our DFT code (153 atoms): 33 s on one H200."]}